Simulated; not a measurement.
{"material": "CoAl(110) on LiYF₄(112) (scheelite structure)", "family": "metal films on oxides and halides", "design": {"metal": "CoAl(110)", "substrate": "LiYF4(112)"}, "interface": "CoAl(110) on LiYF₄(112) (scheelite structure)", "metal_structure": "caesium chloride", "model": "A clean film on a clean face, at 0 K. It is strained to a common cell with at least six of its atoms to a layer, and never to a smaller one or a multiple of that, even where the two lattices match, so it usually meets the face at many different sites. The work of adhesion is the work to part them, or twice the metal's surface energy if that is less. The contact angle follows from it by the Young–Dupré equation.", "method": "r²SCAN+rVV10 with PAW at 450 eV, in the DFT code. The learned potential PET-MAD searched for the face's reconstruction and the film's placing, and DFT relaxed the lowest that it found, with the ceramic's lower half held and the film's outer layers rigid. There is no dipole correction. Each material's crystal and surface energy, and an insulator's band edges, were calculated once beforehand, and aren't among this design's timed runs.", "check_against_measurements": {"summary": "The work of adhesion was compared with published wetting, mostly read at second hand (Harding 1970, Ogino 1973, Li 1992, Gladkikh 2015, and others). Nearly all is of liquid drops, whose works were divided by 0.78, the median ratio of the liquids' measured tensions to the calculated surface energies. On 46 pairs, changes were 0.73 J/m² off, against 0.84 for predicting none, but changes of substrate alone were no better than predicting none, and Fe, Co and Ni on silica came out about 1 J/m² too low. So the least change is supported only for a change of metal. A single contact angle, fitted to all pairs, does better, at 0.60. Pairs that reacted in the laboratory were left out, though some are allowed here, such as Ti on MgO. The angle was not scored, and the height and the barrier are unchecked. Three pairs that were found later, on Y₂O₃ and BaTiO₃, were missed by 0.4 to 0.6 J/m², and leave those figures nearly as they are. Only 16 of the listed crystals were compared, so the rest are unchecked, as are films of Sb, Bi and compounds.", "properties": {"work of adhesion": {"bar": "missed, with an error in a change of 0.73 J/m² where at most 0.45 was allowed, and 73% of signs right where 80% were needed", "least_change_taken_as_resolved": "0.8 J/m²"}}, "failed": {"a work of adhesion's change between two substrates": "an error in a change of 0.68 J/m², against a bar of 0.45 and 0.60 for predicting no change"}}, "warnings": ["The film is perfectly ordered, and none of its elements is let gather at a face. Its contact angle is only formal."], "work_of_adhesion_J_per_m2": 0.54, "work_to_part_J_per_m2": 0.54, "work_to_part_before_sides_relax_J_per_m2": 0.89, "work_to_part_by_PET_MAD_J_per_m2": 0.43, "given_back_as_sides_relax_J_per_m2": {"film": 0.1, "ceramic": 0.25}, "contact_angle_degrees": 143, "metal_surface_energy_J_per_m2": 2.67, "ceramic_surface_energy_mean_of_both_faces_J_per_m2": 0.75, "first_layer_above_highest_ceramic_atom_angstrom": 1.92, "first_layer_to_nearest_ceramic_atom": {"Al–F": {"least_angstrom": 1.94, "mean_angstrom": 2.59, "film_atoms": 8, "film_atoms_near_the_least": 3, "near_means_within_angstrom": 0.35}, "Al–Li": {"least_angstrom": 3.17, "mean_angstrom": 3.67, "film_atoms": 8, "film_atoms_near_the_least": 5, "near_means_within_angstrom": 0.35}, "Al–Y": {"least_angstrom": 3.23, "mean_angstrom": 3.67, "film_atoms": 8, "film_atoms_near_the_least": 4, "near_means_within_angstrom": 0.35}, "Co–F": {"least_angstrom": 2.11, "mean_angstrom": 2.74, "film_atoms": 8, "film_atoms_near_the_least": 3, "near_means_within_angstrom": 0.35}, "Co–Li": {"least_angstrom": 3.2, "mean_angstrom": 3.74, "film_atoms": 8, "film_atoms_near_the_least": 5, "near_means_within_angstrom": 0.35}, "Co–Y": {"least_angstrom": 3.13, "mean_angstrom": 3.73, "film_atoms": 8, "film_atoms_near_the_least": 2, "near_means_within_angstrom": 0.35}}, "in_the_top_angstrom_of_a_cell_of_the_bare_face": "4 F", "area_angstrom2": 93.8, "film_principal_strains": [0.0606, -0.0149], "angle_as_laid_between_film_shortest_in_plane_bond_and_face_shortest_repeat_degrees": 20.5, "k_mesh": [3, 3, 1], "electron_barrier_with_HSE06_edges_eV": 3.79, "ceramic_HSE06_gap_on_its_mesh_eV": 10.41, "barrier_range_over_the_middle_atoms_eV": 0.66, "barrier_definition": "The bulk's HSE06 conduction edge, lined up on the electrostatic potential at the slab's middle atoms, less the slab's r²SCAN+rVV10 Fermi level. The range is the span of those atoms' line-ups. That span is between single sites of a thin, relaxed slab, and isn't the mean's error. In 173 test designs the innermost atoms alone moved the mean by at most about 0.25 eV.", "bulk_HSE06_and_r2SCAN_edges_seconds_on_16_CPUs": 134, "crystals": ["LiYF₄ is indexed in I41/a, with a = 5.135 Å, c = 10.692 Å, as DFT relaxed it. It started from the Crystallography Open Database's entry 2001129, which PET-MAD relaxed first.", "CoAl is indexed in Pm-3m, with a = 2.818 Å, as DFT relaxed it. It started from the Materials Project's entry mp-284, which PET-MAD relaxed first."], "structure_relaxed_by_PET_MAD": {"cell_angstrom": [[-7.261, 6.462, 0.0], [-7.261, -6.462, 0.0], [0.0, 0.0, 27.231]], "elements": ["F", "F", "F", "F", "F", "F", "F", "F", "Li", "Li", "Li", "Li", "Y", "Y", "Y", "Y", "F", "F", "F", "F", "F", "F", "F", "F", "F", "F", "F", "F", "F", "F", "F", "F", "Li", "Li", "Li", "Li", "Y", "Y", "Y", "Y", "F", "F", "F", "F", "F", "F", "F", "F", "F", "F", "F", "F", "F", "F", "F", "F", "Li", "Li", "Li", "Li", "Y", "Y", "Y", "Y", "F", "F", "F", "F", "F", "F", "F", "F", "Al", "Al", "Al", "Al", "Al", "Al", "Al", "Al", "Co", "Co", "Co", "Co", "Co", "Co", "Co", "Co", "Al", "Al", "Al", "Al", "Al", "Al", "Al", "Al", "Co", "Co", "Co", "Co", "Co", "Co", "Co", "Co", "Al", "Al", "Al", "Al", "Al", "Al", "Al", "Al", "Co", "Co", "Co", "Co", "Co", "Co", "Co", "Co", "Al", "Al", "Al", "Al", "Al", "Al", "Al", "Al", "Co", "Co", "Co", "Co", "Co", "Co", "Co", "Co"], "positions_angstrom": [[-1.198, 0.809, 5.5], [-8.459, 0.809, 5.5], [-5.635, 1.029, 5.938], [-12.896, 1.029, 5.938], [-10.982, -1.295, 5.834], [-3.721, -1.295, 5.834], [-7.106, 4.51, 6.214], [-7.106, -1.952, 6.214], [-12.624, -0.77, 6.499], [-5.363, -0.77, 6.499], [-3.734, 2.269, 6.659], [-10.995, 2.269, 6.659], [-9.093, -0.933, 6.69], [-1.832, -0.933, 6.69], [-7.234, -4.217, 6.705], [-7.234, 2.245, 6.705], [-9.295, -3.234, 6.669], [-9.295, 3.228, 6.669], [-5.236, 2.961, 7.533], [-5.236, -3.502, 7.533], [-3.098, 0.779, 7.56], [-10.359, 0.779, 7.56], [-7.612, -6.054, 7.892], [-7.612, 0.409, 7.892], [-12.287, -1.01, 8.483], [-5.026, -1.01, 8.483], [-9.491, -1.293, 8.842], [-2.23, -1.293, 8.842], [-7.491, -3.393, 8.804], [-7.491, 3.07, 8.804], [-3.422, 2.619, 9.544], [-10.683, 2.619, 9.544], [-9.077, -2.888, 9.684], [-9.077, 3.574, 9.684], [-7.261, -6.119, 9.683], [-7.261, 0.343, 9.683], [-5.446, 3.574, 9.684], [-5.446, -2.888, 9.684], [-3.631, 0.343, 9.683], [-10.892, 0.343, 9.683], [-5.653, 1.304, 9.847], [-12.914, 1.299, 9.877], [-1.608, 0.812, 10.593], [-8.87, 0.779, 10.638], [-6.883, 5.182, 10.49], [-6.842, -1.277, 10.557], [-11.361, -1.502, 10.918], [-4.068, -1.512, 10.904], [-8.673, -3.069, 11.532], [-8.695, 3.372, 11.581], [-5.95, 3.149, 11.839], [-5.885, -3.322, 11.872], [-3.879, 1.032, 11.912], [-11.096, 1.032, 11.948], [-7.017, 0.595, 12.684], [-7.018, -5.847, 12.59], [-5.424, 1.63, 12.779], [-12.673, 1.569, 12.726], [-10.851, -1.811, 12.696], [-3.646, -1.711, 12.73], [-9.133, -4.912, 12.712], [-9.098, 1.492, 12.816], [-7.195, -1.677, 12.697], [-7.255, 4.85, 12.608], [-9.265, -0.787, 12.908], [-2.021, -0.725, 12.863], [-12.501, -1.562, 13.656], [-5.235, -1.396, 13.658], [-3.272, 3.036, 13.571], [-10.514, 3.103, 13.608], [-7.757, -3.468, 13.874], [-7.701, 3.106, 13.89], [-15.154, -2.71, 15.731], [-18.765, 0.542, 15.779], [-19.682, 4.677, 15.569], [-16.067, 1.308, 15.9], [-16.935, 5.475, 15.718], [-13.313, 2.107, 15.812], [-21.544, -0.188, 15.797], [-17.89, -3.502, 15.525], [-20.548, 2.118, 15.899], [-16.933, -1.035, 15.87], [-17.852, 2.955, 15.72], [-14.306, -0.274, 15.886], [-15.148, 3.856, 15.784], [-11.486, 0.581, 15.872], [-19.719, -1.882, 15.757], [-23.381, 1.337, 15.934], [-21.954, 1.777, 17.775], [-18.335, -1.478, 17.726], [-19.216, 2.6, 17.742], [-15.611, -0.68, 17.792], [-16.516, 3.392, 17.727], [-12.882, 0.139, 17.752], [-13.784, 4.192, 17.738], [-10.176, 0.948, 17.792], [-13.773, -2.276, 17.742], [-17.436, 0.975, 17.815], [-18.334, 4.98, 17.743], [-14.691, 1.782, 17.807], [-15.604, 5.765, 17.79], [-11.96, 2.613, 17.765], [-20.139, 0.146, 17.794], [-16.529, -3.092, 17.746], [-15.151, -2.679, 19.738], [-18.782, 0.553, 19.738], [-19.689, 4.592, 19.738], [-16.059, 1.36, 19.738], [-16.966, 5.399, 19.738], [-13.336, 2.168, 19.738], [-21.504, -0.255, 19.738], [-17.874, -3.486, 19.738], [-20.597, 2.168, 19.738], [-16.966, -1.063, 19.738], [-17.874, 2.976, 19.738], [-14.243, -0.255, 19.738], [-15.151, 3.784, 19.738], [-11.52, 0.552, 19.738], [-19.689, -1.871, 19.738], [-23.32, 1.36, 19.738], [-21.958, 1.764, 21.731], [-18.328, -1.467, 21.731], [-19.235, 2.572, 21.731], [-15.605, -0.659, 21.731], [-16.512, 3.38, 21.731], [-12.882, 0.149, 21.731], [-13.789, 4.188, 21.731], [-10.159, 0.956, 21.731], [-13.789, -2.275, 21.731], [-17.42, 0.956, 21.731], [-18.328, 4.995, 21.731], [-14.697, 1.764, 21.731], [-15.605, 5.803, 21.731], [-11.974, 2.572, 21.731], [-20.143, 0.149, 21.731], [-16.512, -3.082, 21.731]]}, "structure_relaxed_by_DFT": {"cell_angstrom": [[-7.261, 6.462, 0.0], [-7.261, -6.462, 0.0], [0.0, 0.0, 27.231]], "elements": ["F", "F", "F", "F", "F", "F", "F", "F", "Li", "Li", "Li", "Li", "Y", "Y", "Y", "Y", "F", "F", "F", "F", "F", "F", "F", "F", "F", "F", "F", "F", "F", "F", "F", "F", "Li", "Li", "Li", "Li", "Y", "Y", "Y", "Y", "F", "F", "F", "F", "F", "F", "F", "F", "F", "F", "F", "F", "F", "F", "F", "F", "Li", "Li", "Li", "Li", "Y", "Y", "Y", "Y", "F", "F", "F", "F", "F", "F", "F", "F", "Al", "Al", "Al", "Al", "Al", "Al", "Al", "Al", "Co", "Co", "Co", "Co", "Co", "Co", "Co", "Co", "Al", "Al", "Al", "Al", "Al", "Al", "Al", "Al", "Co", "Co", "Co", "Co", "Co", "Co", "Co", "Co", "Al", "Al", "Al", "Al", "Al", "Al", "Al", "Al", "Co", "Co", "Co", "Co", "Co", "Co", "Co", "Co", "Al", "Al", "Al", "Al", "Al", "Al", "Al", "Al", "Co", "Co", "Co", "Co", "Co", "Co", "Co", "Co"], "positions_angstrom": [[-1.198, 0.809, 5.5], [-8.459, 0.809, 5.5], [-5.635, 1.029, 5.938], [-12.896, 1.029, 5.938], [-10.982, -1.295, 5.834], [-3.721, -1.295, 5.834], [-7.106, 4.51, 6.214], [-7.106, -1.952, 6.214], [-12.624, -0.77, 6.499], [-5.363, -0.77, 6.499], [-3.734, 2.269, 6.659], [-10.995, 2.269, 6.659], [-9.093, -0.933, 6.69], [-1.832, -0.933, 6.69], [-7.234, -4.217, 6.705], [-7.234, 2.245, 6.705], [-9.295, -3.234, 6.669], [-9.295, 3.228, 6.669], [-5.236, 2.961, 7.533], [-5.236, -3.502, 7.533], [-3.098, 0.779, 7.56], [-10.359, 0.779, 7.56], [-7.612, -6.054, 7.892], [-7.612, 0.409, 7.892], [-12.287, -1.01, 8.483], [-5.026, -1.01, 8.483], [-9.491, -1.293, 8.842], [-2.23, -1.293, 8.842], [-7.491, -3.393, 8.804], [-7.491, 3.07, 8.804], [-3.422, 2.619, 9.544], [-10.683, 2.619, 9.544], [-9.077, -2.888, 9.684], [-9.077, 3.574, 9.684], [-7.261, -6.119, 9.683], [-7.261, 0.343, 9.683], [-5.446, 3.574, 9.684], [-5.446, -2.888, 9.684], [-3.631, 0.343, 9.683], [-10.892, 0.343, 9.683], [-5.65, 1.306, 9.798], [-12.91, 1.3, 9.816], [-1.609, 0.848, 10.528], [-8.871, 0.793, 10.59], [-6.88, 5.178, 10.471], [-6.843, -1.28, 10.518], [-11.356, -1.503, 10.905], [-4.076, -1.511, 10.891], [-8.662, -3.071, 11.496], [-8.67, 3.36, 11.556], [-5.932, 3.145, 11.806], [-5.898, -3.34, 11.83], [-3.87, 1.038, 11.872], [-11.092, 1.04, 11.91], [-6.998, 0.606, 12.618], [-6.993, -5.839, 12.501], [-5.396, 1.653, 12.8], [-12.646, 1.585, 12.768], [-10.832, -1.824, 12.7], [-3.629, -1.705, 12.735], [-9.103, -4.914, 12.681], [-9.083, 1.498, 12.808], [-7.194, -1.666, 12.668], [-7.24, 4.857, 12.609], [-9.247, -0.777, 12.812], [-2.009, -0.717, 12.714], [-12.486, -1.596, 13.634], [-5.243, -1.435, 13.606], [-3.262, 2.992, 13.537], [-10.524, 3.093, 13.577], [-7.765, -3.434, 13.843], [-7.665, 3.1, 13.861], [-15.173, -2.705, 15.725], [-18.778, 0.552, 15.784], [-19.695, 4.708, 15.567], [-16.08, 1.31, 15.893], [-16.946, 5.469, 15.75], [-13.324, 2.103, 15.818], [-21.564, -0.191, 15.8], [-17.884, -3.48, 15.522], [-20.581, 2.113, 15.892], [-16.928, -1.021, 15.872], [-17.869, 2.989, 15.728], [-14.322, -0.271, 15.872], [-15.157, 3.853, 15.781], [-11.482, 0.6, 15.872], [-19.721, -1.861, 15.751], [-23.403, 1.334, 15.928], [-21.97, 1.777, 17.771], [-18.346, -1.477, 17.717], [-19.227, 2.598, 17.73], [-15.617, -0.676, 17.791], [-16.522, 3.386, 17.721], [-12.891, 0.137, 17.741], [-13.789, 4.187, 17.728], [-10.182, 0.946, 17.796], [-13.783, -2.276, 17.732], [-17.446, 0.97, 17.811], [-18.345, 4.976, 17.739], [-14.699, 1.779, 17.8], [-15.613, 5.762, 17.796], [-11.961, 2.607, 17.758], [-20.152, 0.144, 17.786], [-16.538, -3.083, 17.746], [-15.159, -2.681, 19.73], [-18.789, 0.55, 19.73], [-19.697, 4.589, 19.73], [-16.066, 1.358, 19.73], [-16.974, 5.397, 19.73], [-13.343, 2.166, 19.73], [-21.512, -0.257, 19.73], [-17.882, -3.488, 19.73], [-20.605, 2.166, 19.73], [-16.974, -1.065, 19.73], [-17.882, 2.974, 19.73], [-14.251, -0.257, 19.73], [-15.159, 3.782, 19.73], [-11.528, 0.55, 19.73], [-19.697, -1.873, 19.73], [-23.328, 1.358, 19.73], [-21.966, 1.762, 21.723], [-18.335, -1.469, 21.723], [-19.243, 2.57, 21.723], [-15.612, -0.661, 21.723], [-16.52, 3.378, 21.723], [-12.889, 0.146, 21.723], [-13.797, 4.186, 21.723], [-10.166, 0.954, 21.723], [-13.797, -2.277, 21.723], [-17.428, 0.954, 21.723], [-18.335, 4.993, 21.723], [-14.705, 1.762, 21.723], [-15.612, 5.801, 21.723], [-11.982, 2.57, 21.723], [-20.151, 0.147, 21.723], [-16.52, -3.085, 21.723]]}, "run_times": ["search of a film's placings with PET-MAD (136 atoms): 115 s on 16 vCPUs (AMD EPYC).", "r²SCAN+rVV10 relaxation of a slab, 5 runs (64 to 136 atoms): 33 to 229 s each on 16 vCPUs (AMD EPYC).", "r²SCAN+rVV10 levels of a slab (136 atoms): 81 s on 16 vCPUs (AMD EPYC)."]}